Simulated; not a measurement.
{"formula": "HgScCl3", "space_group": "R-3", "property": "spin–orbit splittings at the band edges", "method": {"name": "r²SCAN with spin–orbit coupling", "program": "dft", "known_error": "In our tests on 11 semiconductors with no atom heavier than tellurium, r²SCAN's split-off energies were typically 5% under the measured ones (in Carrier and Wei, arXiv:cond-mat/0403409), while its gaps are usually too narrow, and its spin splittings have had only one test against measurement (Sakano et al., arXiv:1205.3005)."}, "notes": ["The bands, and so the gap, were made self-consistent with spin–orbit coupling, with no atom moved.", "The crystal has an inversion, which with time reversal keeps every level twofold, so no band's spins are split.", "Coordinates of k are in the reciprocal axes of the conventional cell."], "caution": "The crystal's structure or ground state is in some doubt; see the notes after the results.", "values": {"r²SCAN_gap_without_the_coupling_eV": 1.01, "r²SCAN_gap_with_the_coupling_eV": 1.02, "valence_top_at": "Γ", "conduction_bottom_at": "zone-boundary point k = (0.5, 0, 0.5)", "valence_spin_splitting_meV": 0, "valence_spin_splitting_coefficient_α_eV_Å": 0, "conduction_spin_splitting_meV": 0, "conduction_spin_splitting_coefficient_α_eV_Å": 0}, "structure": {"cell": {"a": 6.301, "c": 26.644}, "sites": [["Hg", "6c", 0, 0, 0.1631], ["Sc", "6c", 0, 0, 0.3331], ["Cl", "18f", 0.0008, 0.3556, 0.0534]], "relaxed_in": "r²SCAN+rVV10", "starting_structure": "a calculated one from the Alexandria database"}, "ground_state": {"method": "r²SCAN+rVV10", "program": "dft", "energy_above_hull_meV_per_atom": 91, "magnetic_order": "none"}, "notes_on_the_results": {"notes": ["Without the coupling, neither edge is a threefold level that lies clear of the other bands, so no split-off energy is given.", "The remaining notes are on the crystal's structure and ground state.", "At its size, the gap in r²SCAN+rVV10 is typically 20 to 40% too narrow, by our tests, and can be under half the real one."]}, "run_times": {"this_property": ["r²SCAN single point, 2 runs (10 atoms): 5 s (32 k-points) and 15 s (196 k-points) on 4 vCPUs.", "r²SCAN single point with band energies, 2 runs (10 atoms, 32 k-points): 6 s (bands at 25 k-points) and 10 s (bands at 51 k-points) on 4 vCPUs (AMD EPYC).", "r²SCAN+SOC single point with band energies (10 atoms, 32 k-points, with a search for the band edges over many further k-points): 10 s on 16 vCPUs (Intel Xeon).", "Together these used 5.1 vCPU-minutes."]}}